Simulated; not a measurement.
{"formula": "Cr(OH)3", "space_group": "R-3", "property": "magnetic ground state among collinear orders", "method": {"name": "r²SCAN+U (U = 1 eV on Cr)", "program": "dft", "known_error": "On oxides and halides with a U in our tests, it told rightly whether a magnet has a net moment or is an antiferromagnet in 158 of 184, missed measured ordered moments by 0.3 μB on average, and gave an order to 10 of 11 that really have none. Its competing phases and elements may have used any of our builds. Put on one zero, their energies agreed within 0.13 meV per atom in nine of ten, but about one magnetic run in fifty ended in another state."}, "notes": ["The moments are spins alone, and a site's is that within a sphere whose radius is about 0.4 of its atom's shortest bond.", "A label such as Cr1 counts that element's sites, in the structure's order.", "In our tests on oxides, the gap in r²SCAN with a U missed measured ones by 0.5 eV on average, and was about as often too wide as too narrow."], "caution": "Some of these results are doubtful; see the notes after them.", "values": {"magnetic_order": "ferromagnetic", "kind_of_order_is_decided_in_this_method": true, "net_moment_μB_per_formula_unit": 3.0, "magnetisation_T": 0.67, "site_moments_μB": {"Cr1": 2.49, "Cr2": 2.47}, "list_of_orders": [{"order": "parallel spins", "energy_meV_per_magnetic_atom": 0}, {"order": "spins opposed in 1/6 of the Cr1–Cr2 pairs at 3.73 Å and 1/6 of the Cr2–Cr2 pairs at 3.73 Å", "energy_meV_per_magnetic_atom": 1.2}, {"order": "spins opposed in 1/3 of the Cr1–Cr2 pairs at 3.73 Å and 1/3 of the Cr2–Cr2 pairs at 3.73 Å", "energy_meV_per_magnetic_atom": 1.9}, {"order": "spins opposed in all of the Cr1–Cr2 pairs at 3.73 Å and none of the Cr2–Cr2 pairs at 3.73 Å", "energy_meV_per_magnetic_atom": 3.2}]}, "structure": {"cell": {"a": 10.528, "c": 6.49}, "sites": [["Cr", "3a", 0, 0, 0], ["Cr", "9e", 0.5, 0, 0], ["O", "18f", 0.013, 0.1654, 0.1684], ["O", "18f", 0.0438, 0.2646, 0.5898], ["H", "18f", 0.0287, 0.7894, 0.9226], ["H", "18f", 0.0862, 0.215, 0.6711]], "relaxed_in": "r²SCAN+U (U = 1 eV on Cr)", "starting_structure": "a guess, made by putting other elements into another crystal's structure, and relaxing or resizing it with learned potentials"}, "ground_state": {"method": "r²SCAN+U", "program": "dft", "energy_above_hull_meV_per_atom": 0}, "notes_on_the_results": {"notes": ["By their coarse meshes of k-points, the list's energies can be several meV off.", "This is the lowest state found from ten collinear starts. The list's distances and energies, per Cr, are from rougher runs with fewer k-points, on the structure relaxed from parallel spins. With the full k-points, and relaxed only where that promised a gain, the best other state of short period (spins opposed in 1/3 of the Cr1–Cr2 pairs at 3.73 Å and 1/3 of Cr2–Cr2 at 3.73 Å) lies 1.9 meV per Cr higher. An order that turns over less often, as with two layers up and two down, or unevenly, as with one spin in four, lies closer to parallel spins, at +1.2 meV per Cr with the full k-points, but isn't counted as the best other state. The list leaves out further states, from +2.7 up."]}}